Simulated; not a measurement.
{"material": "amorphous SiO₂/largely crystalline HfO₂ with an oxide layer of 75% Ga and 25% Nd", "family": "dipole layers between amorphous silica and largely crystalline hafnia", "design": {"dopant": "Ga", "codopant": "Nd", "share": 25}, "added_cations_1e14_per_cm2": {"Ga": 5.44, "Nd": 1.81}, "method": "Learned potentials made this structure. NEP89 quenched the two films, and PET-MAD relaxed them, and then, with every mass set to 25 u, melted the middle of the stack at 5000 K, held it at 3200 K for 4.5 ps, cooled it to 1400 K in 9 ps and then to 100 K, and relaxed it. r²SCAN in our DFT code at 500 eV (PAW, Γ point, dipole correction) then relaxed it for up to 12 steps, towards 0.12 eV/Å. Atoms tagged 0 stayed where the potentials put them, and those tagged 2 moved as one body. The undoped stacks' and crystalline oxides' values were calculated beforehand in our DFT code, with the same PAW files. A threshold shift is the vacuum step of a blank, which is the same stack with a layer of HfO₂, less this stack's. The learned potential is poor for open 4f shells, so it melted La in place of Nd, and only the DFT relaxation tells the two apart. There Nd is trivalent, with its 4f electrons held in the core, so their levels are left out of the gap.", "check_against_measurements": "This method missed its check: for six elements, differences between mean shifts were 0.32 V off, where 0.25 was allowed and predicting no change gives 0.44. That supports a large change's direction, and not its size. The other quantities are unchecked. No measured shift was compared for Ga. No measured shift was compared for Nd.", "limits": "There is no silicon channel, gate metal or fixed charge, and the layer was put at the interface by hand. The potentials have no explicit long-range electrostatics. PET-MAD's energies favour large dipoles more than r²SCAN's do, so it probably exaggerates differences between layers. The slab's free faces can set its gap. The melt's height is fixed by an assumed volume for each oxide, which the added thickness mostly repeats.", "note": "This is one small glass. Its step scatters from glass to glass by 0.6 to 1.2 V, depending on the layer, so only the mean of many is a prediction. A state's shares are as our DFT code divides it among the atoms, and another division would give other shares.", "caution": "Some of these results are doubtful; see the notes after them.", "zero_of_the_shifts": "The blank only adds HfO₂ to HfO₂, which should shift nothing, yet its vacuum step lies 0.26 ± 0.05 V from that of the stack with no layer, for an unknown cause. So the zero of these shifts is unsure by about that much, and those from the blank were mostly more negative than the measured ones. This layer's mean shift is negative from the blank and positive from the stack with no layer, so the calculation doesn't show which way it moves a threshold.", "threshold_shift_of_all_cells_V": {"mean": -0.177, "standard_error": 0.075, "cells": 128, "mean_from_the_stack_with_no_layer": 0.088}, "r2SCAN": {"vacuum_step_hafnia_less_silica_eV": -1.665, "slab_gap_eV": 4.056, "highest_filled_state_shares": {"O": 0.94, "Si": 0.0, "Hf": 0.03, "Ga": 0.02, "Nd": 0.01}, "lowest_empty_state_shares": {"O": 0.58, "Si": 0.03, "Hf": 0.14, "Ga": 0.21, "Nd": 0.03}, "threshold_shift_V": -0.259, "largest_force_left_eV_per_angstrom": 0.093, "dopants": {"Ga": {"effective_coordination_number": 4.06, "oxygen_bond_angstrom": 1.875, "share_of_its_oxygens_on_Si": 0.33, "share_of_its_oxygens_on_Hf": 0.5}, "Nd": {"effective_coordination_number": 5.55, "oxygen_bond_angstrom": 2.39, "share_of_its_oxygens_on_Si": 0.25, "share_of_its_oxygens_on_Hf": 0.83}}, "Si_O_Si_bridges": 42, "oxygens_on_one_Si": 12, "O_O_bonds": 0}, "structure_from_the_learned_potentials": {"cell_angstrom": [10.5, 10.5, 29.0], "elements": "O O O O O Si O Si O O O O Si O Si O Si O Si O O O O Si O Si Si Si O Si O O O Si O Si Si O Si Si O O Si O O Si O Si O O O O O O O Si Si O O O O Si O O O O O O Si O O Si O O O O Hf O Hf Hf Hf Hf O O O O O O O Hf O O O O O O Hf O Hf Hf O O O O O O Hf O O O O Hf O Hf O O O Hf O Hf O O O O Hf O O O O O Hf Hf Hf O O Hf Hf O O Hf O Hf Hf Hf Ga Ga O O O O Ga O Nd Nd Ga O O O O O O O Ga Ga", "tags": "11101000101010011001111111101001000111111101001000110011101000000100001011211122222121222121112122121111212211212121222222112212221211111211211211111111111111111111", "positions_angstrom": [[6.628, 3.115, 11.118], [2.355, 7.738, 10.103], [9.707, 3.097, 15.39], [7.817, 4.798, 8.189], [9.299, 2.652, 11.839], [1.522, 1.25, 6.439], [5.402, 3.393, 7.932], [4.64, 0.647, 6.57], [8.318, 9.256, 9.772], [2.52, 8.545, 5.619], [4.307, 4.17, 10.005], [1.077, 5.396, 6.919], [4.726, 0.145, 9.643], [9.558, 6.74, 8.151], [8.636, 4.002, 7.033], [9.364, 1.037, 9.377], [4.3, 5.262, 12.794], [3.071, 0.876, 6.325], [10.462, 2.067, 8.792], [0.705, 5.404, 14.735], [3.232, 6.234, 12.018], [7.019, 8.204, 11.842], [7.446, 2.519, 13.539], [10.137, 5.351, 11.803], [0.733, 4.211, 12.123], [2.05, 7.28, 11.623], [7.716, 2.23, 11.975], [1.106, 8.886, 6.336], [9.381, 5.177, 10.373], [4.436, 5.568, 5.937], [0.708, 10.421, 5.876], [0.738, 2.634, 10.103], [4.964, 9.688, 5.936], [10.241, 6.297, 6.731], [1.336, 2.779, 5.833], [7.046, 8.381, 10.24], [6.79, 4.291, 16.431], [7.397, 6.888, 9.626], [4.998, 3.05, 11.012], [8.926, 0.016, 10.561], [0.385, 5.505, 17.774], [4.701, 1.472, 10.642], [2.011, 4.146, 6.465], [0.522, 6.697, 11.687], [1.316, 8.785, 7.963], [4.153, 4.334, 8.417], [10.123, 10.082, 11.546], [5.995, 3.208, 6.408], [0.04, 7.7, 5.953], [4.352, 5.691, 7.558], [8.97, 5.347, 12.993], [1.915, 8.461, 12.776], [7.597, 3.036, 6.302], [9.241, 5.176, 6.064], [3.183, 10.11, 9.632], [0.438, 2.67, 11.694], [4.101, 5.256, 15.894], [9.753, 3.099, 7.774], [2.744, 4.921, 16.708], [5.626, 4.54, 5.543], [3.855, 8.33, 7.858], [4.02, 8.399, 6.228], [4.667, 7.1, 5.492], [5.421, 1.825, 5.804], [1.115, 1.322, 7.984], [5.713, 9.348, 9.933], [2.792, 3.655, 7.819], [5.012, 0.698, 8.154], [2.661, 8.774, 8.88], [3.067, 4.83, 5.424], [4.548, 6.624, 16.676], [8.626, 5.834, 9.119], [3.746, 2.436, 17.917], [7.263, 0.343, 17.922], [2.214, 2.087, 23.575], [1.987, 2.351, 15.542], [4.059, 9.645, 19.458], [5.724, 3.151, 19.464], [7.464, 8.484, 23.148], [2.212, 5.898, 22.053], [0.463, 8.486, 23.151], [0.464, 3.234, 23.15], [7.464, 7.011, 21.76], [0.976, 7.9, 18.773], [0.463, 9.736, 21.566], [2.093, 8.021, 16.229], [0.464, 1.763, 21.761], [5.714, 7.339, 23.574], [0.464, 4.486, 21.568], [3.556, 3.666, 19.602], [9.211, 9.778, 23.522], [5.806, 5.801, 12.711], [9.672, 9.594, 17.714], [6.992, 5.284, 17.722], [9.212, 2.087, 23.574], [9.281, 0.471, 19.904], [3.964, 8.484, 23.151], [7.462, 1.762, 21.76], [5.754, 7.021, 18.425], [5.713, 5.898, 22.052], [8.995, 3.131, 19.267], [5.87, 8.599, 19.669], [5.548, 0.573, 19.926], [2.27, 0.018, 19.934], [2.213, 7.338, 23.577], [9.163, 5.646, 19.8], [5.712, 0.649, 22.05], [9.213, 7.337, 23.576], [5.804, 5.763, 19.93], [2.415, 5.367, 19.529], [3.961, 4.484, 21.569], [9.535, 7.171, 18.325], [7.463, 9.735, 21.564], [0.909, 3.962, 16.098], [3.961, 9.734, 21.567], [6.039, 8.015, 14.554], [2.211, 9.779, 23.525], [2.212, 0.649, 22.051], [0.464, 7.012, 21.761], [9.213, 0.65, 22.049], [5.713, 2.088, 23.575], [5.712, 4.53, 23.527], [1.914, 2.885, 20.049], [1.325, 0.15, 17.416], [7.463, 3.234, 23.151], [3.963, 1.762, 21.761], [7.585, 7.803, 18.083], [3.963, 7.011, 21.764], [7.461, 4.485, 21.567], [2.21, 4.529, 23.527], [7.406, 4.28, 19.514], [9.214, 5.898, 22.052], [7.708, 9.509, 19.394], [0.451, 10.127, 14.624], [7.122, 2.813, 17.027], [2.294, 6.727, 17.823], [5.678, 1.562, 18.156], [9.213, 4.528, 23.524], [9.318, 7.919, 13.607], [7.186, 7.069, 13.372], [5.714, 9.78, 23.524], [0.414, 9.792, 19.416], [0.337, 4.099, 19.392], [3.963, 3.234, 23.152], [2.847, 1.082, 16.844], [0.57, 9.227, 16.36], [3.201, 0.192, 15.045], [7.582, 4.986, 15.201], [9.931, 7.611, 16.304], [3.781, 5.542, 14.345], [0.103, 9.176, 13.017], [4.335, 0.01, 17.619], [3.824, 8.505, 14.734], [9.25, 1.519, 17.361], [1.734, 1.036, 14.256], [4.312, 3.669, 12.392], [9.316, 8.383, 19.935], [1.261, 1.673, 12.634], [3.742, 7.759, 18.774], [5.22, 4.13, 16.045], [0.585, 2.924, 17.791], [7.7, 0.707, 11.424], [10.129, 6.758, 14.746], [8.582, 3.815, 14.139]]}, "structure_after_r2SCAN": {"cell_angstrom": [10.5, 10.5, 29.0], "elements": "O O O O O Si O Si O O O O Si O Si O Si O Si O O O O Si O Si Si Si O Si O O O Si O Si Si O Si Si O O Si O O Si O Si O O O O O O O Si Si O O O O Si O O O O O O Si O O Si O O O O Hf O Hf Hf Hf Hf O O O O O O O Hf O O O O O O Hf O Hf Hf O O O O O O Hf O O O O Hf O Hf O O O Hf O Hf O O O O Hf O O O O O Hf Hf Hf O O Hf Hf O O Hf O Hf Hf Hf Ga Ga O O O O Ga O Nd Nd Ga O O O O O O O Ga Ga", "tags": "11101000101010011001111111101001000111111101001000110011101000000100001011211122222121222121112122121111212211212121222222112212221211111211211211111111111111111111", "positions_angstrom": [[6.629, 3.112, 11.095], [2.367, 7.734, 10.081], [9.676, 3.267, 15.346], [7.817, 4.798, 8.189], [9.305, 2.697, 11.814], [1.522, 1.25, 6.439], [5.402, 3.393, 7.932], [4.64, 0.647, 6.57], [8.271, 9.296, 9.73], [2.52, 8.545, 5.619], [4.316, 4.17, 10.002], [1.077, 5.396, 6.919], [4.714, 0.152, 9.64], [9.558, 6.74, 8.151], [8.636, 4.002, 7.033], [9.344, 1.07, 9.375], [4.282, 5.286, 12.746], [3.071, 0.876, 6.325], [10.462, 2.067, 8.792], [0.699, 5.587, 14.671], [3.217, 6.209, 11.922], [7.037, 8.207, 11.807], [7.452, 2.605, 13.52], [10.142, 5.403, 11.774], [0.738, 4.265, 12.102], [2.052, 7.284, 11.592], [7.73, 2.261, 11.968], [1.106, 8.886, 6.336], [9.407, 5.176, 10.345], [4.436, 5.568, 5.937], [0.708, 10.421, 5.876], [0.738, 2.703, 10.058], [4.964, 9.688, 5.936], [10.241, 6.297, 6.731], [1.336, 2.779, 5.833], [7.032, 8.385, 10.212], [6.788, 4.606, 16.326], [7.403, 6.894, 9.607], [4.998, 3.053, 11.012], [8.912, 0.025, 10.535], [0.323, 5.76, 17.656], [4.696, 1.472, 10.651], [2.011, 4.146, 6.465], [0.512, 6.756, 11.649], [1.316, 8.785, 7.963], [4.153, 4.334, 8.417], [10.157, 10.067, 11.439], [5.995, 3.208, 6.408], [0.04, 7.7, 5.953], [4.352, 5.691, 7.558], [8.965, 5.409, 12.923], [1.952, 8.475, 12.744], [7.597, 3.036, 6.302], [9.241, 5.176, 6.064], [3.169, 10.118, 9.628], [0.438, 2.738, 11.641], [4.042, 5.47, 15.82], [9.753, 3.099, 7.774], [2.713, 5.112, 16.672], [5.626, 4.54, 5.543], [3.855, 8.33, 7.858], [4.02, 8.399, 6.228], [4.667, 7.1, 5.492], [5.421, 1.825, 5.804], [1.115, 1.322, 7.984], [5.684, 9.348, 9.94], [2.792, 3.655, 7.819], [5.012, 0.698, 8.154], [2.661, 8.774, 8.88], [3.067, 4.83, 5.424], [4.428, 6.883, 16.55], [8.626, 5.834, 9.119], [3.69, 2.714, 17.791], [7.194, 0.663, 17.786], [2.156, 2.444, 23.414], [1.97, 2.527, 15.404], [3.994, 9.984, 19.305], [5.673, 3.499, 19.308], [7.406, 8.842, 22.987], [2.154, 6.256, 21.892], [0.406, 8.843, 22.99], [0.406, 3.592, 22.989], [7.406, 7.369, 21.599], [0.892, 8.204, 18.595], [0.405, 10.094, 21.405], [1.965, 8.21, 16.055], [0.406, 2.121, 21.6], [5.657, 7.697, 23.413], [0.406, 4.844, 21.407], [3.517, 4.016, 19.447], [9.154, 10.136, 23.361], [5.791, 5.813, 12.662], [9.606, 9.964, 17.532], [6.982, 5.643, 17.571], [9.155, 2.444, 23.413], [9.242, 0.809, 19.722], [3.906, 8.842, 22.99], [7.405, 2.119, 21.599], [5.682, 7.38, 18.273], [5.655, 6.256, 21.891], [8.934, 3.46, 19.137], [5.795, 8.936, 19.525], [5.475, 0.926, 19.776], [2.212, 0.352, 19.781], [2.155, 7.695, 23.416], [9.092, 5.968, 19.676], [5.655, 1.006, 21.889], [9.156, 7.695, 23.415], [5.737, 6.11, 19.756], [2.354, 5.721, 19.423], [3.904, 4.842, 21.408], [9.45, 7.449, 18.22], [7.405, 10.093, 21.404], [0.902, 4.128, 16.007], [3.904, 10.092, 21.406], [5.902, 8.055, 14.446], [2.153, 10.137, 23.364], [2.155, 1.007, 21.89], [0.406, 7.37, 21.6], [9.156, 1.007, 21.888], [5.655, 2.446, 23.414], [5.655, 4.888, 23.366], [1.902, 3.23, 19.936], [1.331, 0.36, 17.276], [7.405, 3.591, 22.99], [3.906, 2.12, 21.6], [7.523, 8.144, 17.956], [3.905, 7.368, 21.603], [7.403, 4.843, 21.406], [2.152, 4.887, 23.366], [7.352, 4.614, 19.368], [9.156, 6.256, 21.891], [7.645, 9.835, 19.241], [0.427, 10.265, 14.48], [7.144, 3.147, 16.939], [2.226, 7.008, 17.699], [5.63, 1.895, 18.016], [9.155, 4.885, 23.363], [9.29, 8.004, 13.537], [7.13, 7.103, 13.368], [5.656, 10.137, 23.363], [0.369, 10.11, 19.239], [0.288, 4.393, 19.267], [3.906, 3.591, 22.991], [2.838, 1.31, 16.716], [0.481, 9.473, 16.239], [3.188, 0.335, 14.93], [7.586, 5.234, 15.063], [9.814, 7.854, 16.221], [3.707, 5.638, 14.262], [0.097, 9.221, 12.942], [4.336, 0.31, 17.468], [3.689, 8.66, 14.579], [9.169, 1.839, 17.316], [1.725, 1.162, 14.159], [4.308, 3.677, 12.391], [9.263, 8.722, 19.778], [1.293, 1.718, 12.515], [3.662, 8.115, 18.597], [5.22, 4.405, 15.975], [0.565, 3.157, 17.718], [7.734, 0.722, 11.458], [10.108, 6.922, 14.733], [8.562, 3.941, 14.068]]}, "notes_on_the_results": {"known_limit": "Where our DFT code holds a lanthanide's 4f shell in the core, it uses pslibrary's PAW files with an added f projector. That projector was set by agreement with VASP, so a repeat in VASP isn't wholly independent. "}, "run_times": ["melt and quench of 2 cells with the learned potential PET-MAD, 64 runs (164 atoms): 2,640 to 5,559 s each on 4 vCPUs (AMD EPYC, Intel Xeon).", "r²SCAN relaxation in our DFT code, 128 runs (164 atoms): 117 to 1,167 s each on 16 vCPUs (AMD EPYC, Intel Xeon).", "HSE06 single point in our DFT code, 4 runs (164 atoms): 481 to 775 s each on 16 vCPUs (AMD EPYC, Intel Xeon)."]}